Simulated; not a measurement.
{"formula": "Y2CoIn8", "space_group": "P4/mmm", "property": "magnetic ground state among collinear orders", "method": {"name": "r²SCAN", "program": "dft", "known_error": "On metals of V to Ni other than oxides and halides in our tests, it told rightly whether a magnet has a net moment or is an antiferromagnet in 82 of 96, made strong magnets' net moments 14% too large on average, and gave moments to 13 of 22 that have no magnetic order."}, "notes": ["The moments are spins alone, and a site's is that within a sphere whose radius is about 0.4 of its atom's shortest bond."], "caution": "Some of these results are doubtful; see the notes after them.", "structure": {"cell": {"a": 4.566, "c": 12.094}, "sites": [["Y", "2g", 0, 0, 0.3066], ["Co", "1a", 0, 0, 0], ["In", "2e", 0, 0.5, 0.5], ["In", "2h", 0.5, 0.5, 0.3063], ["In", "4i", 0, 0.5, 0.1184]], "relaxed_in": "r²SCAN", "starting_structure": "a calculated one from the Materials Project"}, "values": {"magnetic_order": "antiferromagnetic", "kind_of_order_is_decided_in_this_method": false, "net_moment_μB_per_formula_unit": 0.0, "site_moments_μB": {"Co": [0.53, -0.53]}, "list_of_orders": [{"order": "the ground state's order (spins opposed in half of the Co–Co pairs at 4.57 Å and all at 12.09 Å)", "energy_meV_per_magnetic_atom": -1.9}, {"order": "spins opposed in all of the Co–Co pairs at 4.57 Å and none at 12.09 Å", "energy_meV_per_magnetic_atom": -0.1}, {"order": "no moments", "energy_meV_per_magnetic_atom": 0}, {"order": "spins opposed in all of the Co–Co pairs at 4.57 Å and all at 12.09 Å (0.3 μB on Co)", "energy_meV_per_magnetic_atom": 0.0}]}, "measured": ["Measurements find no magnetic order, on a polycrystal (quoted by Joshi et al., arXiv:0903.1607, 2009)."], "ground_state": {"method": "r²SCAN", "program": "dft", "energy_above_hull_meV_per_atom": 0}, "notes_on_the_results": {"notes": ["By their coarse meshes of k-points, the list's energies can be several meV off.", "The magnetic order is undecided, since the lowest states are too close to rank with confidence. The values are for one of them. Spins are opposed in half of the Co–Co pairs at 4.57 Å and in all at 6.46 Å. The spins form alternating (101) layers, 4.3 Å apart. Only some starts reach its moments, and DFT often gives such a metal moments that the real one lacks, so this one's may not be real.", "This is the lowest state found from seven collinear starts. The list's distances and energies, per Co, are from rougher runs with fewer k-points, on the structure relaxed from parallel spins. With the full k-points, and relaxed only where that promised a gain, this state lies 2.3 meV per Co below the state without moments."]}}